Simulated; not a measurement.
{"formula": "MgTiF6", "space_group": "R-3", "property": "spin–orbit splittings at the band edges", "method": {"name": "r²SCAN with spin–orbit coupling", "program": "dft", "known_error": "In our tests on 11 semiconductors with no atom heavier than tellurium, r²SCAN's split-off energies were typically 5% under the measured ones (in Carrier and Wei, arXiv:cond-mat/0403409), while its gaps are usually too narrow, and its spin splittings have had only one test against measurement (Sakano et al., arXiv:1205.3005)."}, "notes": ["The bands, and so the gap, were made self-consistent with spin–orbit coupling, with no atom moved.", "The crystal has an inversion, which with time reversal keeps every level twofold, so no band's spins are split.", "Coordinates of k are in the reciprocal axes of the conventional cell.", "The remaining notes are on the crystal's structure and ground state.", "The gap of a halide in r²SCAN is typically 25 to 35% too narrow, by our tests."], "values": {"r²SCAN_gap_without_the_coupling_eV": 5.35, "r²SCAN_gap_with_the_coupling_eV": 5.33, "valence_top_at": "Γ", "conduction_bottom_at": "Γ", "valence_spin_splitting_meV": 0, "valence_spin_splitting_coefficient_α_eV_Å": 0, "conduction_spin_splitting_meV": 0, "conduction_spin_splitting_coefficient_α_eV_Å": 0}, "structure": {"cell": {"a": 5.241, "c": 13.344}, "sites": [["Mg", "3a", 0, 0, 0], ["Ti", "3b", 0, 0, 0.5], ["F", "18f", 0.0101, 0.425, 0.2475]], "relaxed_in": "r²SCAN", "starting_structure": "a calculated one from the Materials Project"}, "ground_state": {"method": "r²SCAN", "program": "dft", "energy_above_hull_meV_per_atom": 0, "magnetic_order": "none"}, "notes_on_the_results": {"notes": ["Without the coupling, the conduction edge at the zone-boundary point k = (0, 0.5, 1) has three levels within 180 meV. With it, the second pair of levels there lies 109 meV higher than the first, and the third 186 meV higher. The closest fit to one threefold level has a split-off energy of 38 meV. That doesn't count as a value, since unrelated levels can fit so small an energy by chance.", "Without the coupling, the valence edge isn't a threefold level that lies clear of the other bands, so it gets no split-off energy."]}, "run_times": {"this_property": ["r²SCAN+SOC single point with band energies (8 atoms, 98 k-points, with a search for the band edges over many further k-points): 7 s on 16 vCPUs (AMD EPYC)."]}}